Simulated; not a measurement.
{"film": "amorphous In–Ga–Zn oxide (In:Ga:Zn = 4:2:3)", "defect": "a doubly ionised oxygen vacancy", "series": "Oxygen vacancies in whole cells of amorphous In–Ga–Zn oxides, from film to film", "method": "Plane-wave PAW DFT in our DFT code, at the one k-point (¼, ¼, ¼) and at the film's own fixed lattice. r²SCAN found the structures, with the middle of a smooth cutoff at 330 eV in the searches and then at 540 eV. HSE06, DD-PBE0 and HISS are single points at those structures, at 510 eV. DD-PBE0 has 1/ε∞ = 0.267 of exact exchange, by the film's calculated ε∞, and HISS is a double range-separated hybrid. An even number of electrons was relaxed without spin, and then tested for a lower magnetic state in r²SCAN, but not in the hybrids. \"HSE06, relaxed\" has each structure converged again in HSE06. The search alone was at the k-point (½, ½, ½). A site is named by the metals about its O in the perfect film. A vacancy's site is the O's place that is left over when all O are matched to those by the least movement. The vacancy was relaxed at every O, and again with each near O halfway into it. Further starts came from a learned potential, which relaxed nine hard shakes at every O, and annealed the 16 lowest sites for 16 ps at up to 900 K. The neutral vacancy was relaxed at every O and about the lowest ionised forms, with metals drawn together, but had no anneal of its own, which may raise the level. A neutral form counts only if it keeps its electrons, though one that gives them to the conduction band may lie lower. A minimum or a hop wasn't kept if its atoms that move over 0.5 Å (16 or more, for a neutral form) form a chain across the cell, and so join their own images. A glass can relax for good when it's disturbed. So at low or limiting minima the defect was undone and the film relaxed, and any gain of over 0.05 eV was added back there, and at each minimum that is nearer to that film than to the first. That test can miss a gain, so a low site may still owe some of its depth to one. It can also find a gain that a form hadn't taken, which puts that form too high. A vacancy's O was put back in its own place and in other holes, 24 of them for the lowest sites. A minimum's chain across the cell was counted from the first film. But once the search had ended, up to two refused minima of charge +2 were tested further, if they lay over 0.05 eV under the lowest and had no chain as counted from a film that had relaxed for good. Each was kept if it stayed that low after more tests for a gain, and also after allowing for its change against plain vacancies in a cell four times as large. A gain that those tests found was also added back at any kept minimum that is nearer to its film than to every earlier one. The table's energies are r²SCAN single points at 540 eV on the search's structures. An O's lowest minimum may also be one that the search for hops came upon, and the low sites were searched hardest. The cell's lowest were relaxed again at 540 eV. A linear fit of ours, of the hybrids' energies to interatomic distances, then picked any further minima of charge +2 that a hybrid might put under the lowest, and up to three of those were converged too. One was passed over if it lay in another relaxed film, or if its own or a neighbour's undoing showed a gain in r²SCAN, or by that fit one of over half its depth in a hybrid. No value is the fit's. A formation energy has the Fermi level at the same method's conduction edge, with the atoms at rest, counts O from ½O₂ and H from ½H₂, and has Kumagai and Oba's correction for a charge's images, as the mean over the cell's converged structures at that charge. The level is the Fermi level at which the lowest forms that were found at the two charges tie, wherever they lie in the cell. It's counted from that edge, so one in the gap is negative. Lengths, charges and harmonic wavenumbers are r²SCAN's. In, Ga and Zn count as bonded to O within 2.65, 2.35 and 2.5 Å, and to H within 2.45, 2.2 and 2.25. A bond to O is broken or made if it passes that by 0.15 Å on both sides.", "film's_making": "The film is modelled by 6 cubic, periodic and stoichiometric cells of 168 atoms, with no surface and no hydrogen of their own. A learned potential cooled each from a melt, at 10 K/ps from 1,900 to 700 K, at no pressure. 2 more of this film's cells were dropped for beginning to crystallise. r²SCAN relaxed the cells to zero pressure, though a cube keeps a shear stress of about 1 GPa, and aged them: it put a vacancy (neutral, and +2) or a proton at each O, or a hydride beside each metal atom, relaxed, undid that and relaxed again, and kept any form that was over 0.04 eV lower with no O–O or metal–metal bond. A wider search can still find lower ones. A sputtered or ALD film isn't made so, and its structure may differ.", "known_errors": "In six cells of different compositions, r²SCAN's search for the ionised vacancy went on with more starts at every O, about 65% more hops and a longer anneal at 1,000 K, which lowered the lowest site in two, by 0.05 and 0.15 eV (2 and 10% of the long-range barrier). None of those cells was of lowered density. A minimum that is nearer to several relaxed films than to the first takes the greatest of their gains, which may be too much. At the search's own sites every method takes r²SCAN's gain, which the lowest has in about a third of the cells. Some of a site's depth in a hybrid may be a gain of the film's that r²SCAN lacks. The remaining tests were of defects at single sites in such films. Forms in five compositions were relaxed again in cells eight times as large, in r²SCAN at the lower cutoff and with no new search. Some bare vacancies then gave their electrons to the band, and fell by 0.4 to 1.5 eV (30% of r²SCAN's gap or more), so the small cell can hold forms that a film wouldn't. They were all three neutral ones whose filled level lay within 0.3 eV of the conduction edge, three of 13 from there to 0.7, and seven of nine at +1 within 0.6, but none of 13 deeper forms. With electrons kept at the defect, 39 levels moved by 0.05 eV (root mean square; 4% of that gap), and 81 formation energies by 0.06, but 20 others, in which more than five atoms move over 0.5 Å, by 0.18 (15%). At the same structures, 16 r²SCAN levels differed in VASP by 0.04 eV, and 40 formation energies by 0.07 (root mean squares; 3 and 5% of the gap). From each method's conduction edge, 29 levels lay on average 0.57 eV higher in r²SCAN than in the RPA with G₀W₀'s edge, and 0.40 higher in HSE06 (19 and 14% of G₀W₀'s gap). DD-PBE0's and HISS's differed from the RPA's by 2 and 5% of it (root mean squares), though their gaps are 17% wider.", "lab_check": "We found no measured thermodynamic level or formation energy of this defect in an amorphous film, so those and their trends with composition are unchecked. In crystalline ZnO, each method makes the vacancy deep, with no stable +1 charge, as is observed. Its filled level's depth there was 32% (1.0 eV) less than its absorption peak's energy in HSE06, which misses our bar of 0.8 eV, and 9 to 11% less in DD-PBE0 and HISS. With no bar set, 53 neutral vacancies' filled levels in amorphous InGaZnO₄ were compared with the mean optical depths of states in two sorts of transistor, which were put down to vacancies only by comparison with DFT. On average HSE06's were 17 and 31% too shallow, DD-PBE0's 36 and 13% too deep, and HISS's within 15%. HSE06's gap of amorphous InGaZnO₄ is 21% under measured ones, and DD-PBE0's and HISS's are 8 to 9% over.", "cell": {"name": "cell 3", "atoms": "In32 Ga16 Zn24 O96", "side_Å": 13.0, "film's_density_g/cm³": 6.04, "defects_per_cm³": "5e+20"}, "table_in_r²SCAN": {"columns": "the O that was taken out and its metals; after a plain relaxation, the O whose place is vacant, the furthest move of an atom in Å and the energy; and the energy of the lowest minimum that was found with the first O's place vacant. Energies are in eV, over the table's lowest.", "rows": ["72 GaZn2 72 0.7 1.88 1.47", "73 InZn3 73 1.0 2.41 2.38", "74 In2GaZn 74 0.5 2.10 0.80", "75 In4 129 2.8 1.19 none", "76 In2Zn 141 2.3 0.45 2.02", "77 In2GaZn 148 2.9 0.72 1.49", "78 InGaZn2 74 2.2 2.10 2.14", "79 Ga2Zn 79 0.7 3.30 3.30", "80 In2GaZn 80 0.8 1.27 1.20", "81 In2Ga 81 0.9 2.63 2.57", "82 InGaZn 82 0.9 0.85 0.34", "83 In2Zn2 83 0.9 1.87 1.87", "84 InGaZn 84 1.0 0.60 0.60", "85 In3 85 0.5 1.48 1.44", "86 In2GaZn 86 0.6 0.88 0.88", "87 In2GaZn 87 0.5 1.99 1.57", "88 InZn2 120 2.4 0.24 1.43", "89 InGaZn 89 0.7 2.40 2.36", "90 InZn2 90 1.3 1.43 1.26", "91 InGa2 91 0.8 2.34 1.71", "92 In3Zn 149 2.9 0.57 1.36", "93 InGaZn 93 1.1 0.63 0.10", "94 In2Ga 120 2.2 0.43 none", "95 In2Ga 95 0.9 3.32 3.15", "96 In3Zn 96 1.4 1.89 0.92", "97 InGaZn 164 2.8 1.64 2.77", "98 InGaZn 98 1.3 1.44 1.44", "99 In3 99 1.1 1.87 1.87", "100 In2Zn2 100 1.1 1.33 0.78", "101 In2Zn2 101 1.2 0.61 0.09", "102 In2GaZn 112 3.0 0.54 none", "103 InGaZn 103 1.0 1.60 1.54", "104 InGaZn 104 0.7 2.26 2.26", "105 In4 105 0.6 3.20 3.18", "106 InGaZn 106 1.4 2.75 2.39", "107 InGa2 107 0.9 1.71 0.68", "108 In2Zn2 96 2.2 1.42 none", "109 In2Zn 109 0.6 2.41 2.05", "110 InGa2Zn 110 1.2 1.85 1.85", "111 In2Zn 96 2.1 1.42 1.81", "112 Ga3 120 2.2 0.21 0.33", "113 InGaZn 158 1.6 1.21 0.95", "114 InGaZn 114 1.0 2.91 2.89", "115 GaZn2 115 0.7 1.55 0.77", "116 In3 116 1.4 2.07 1.97", "117 Zn4 117 1.3 2.22 1.64", "118 In2Zn 118 1.0 2.05 1.28", "119 In3Zn 119 0.8 2.04 1.97", "120 In2Ga2 120 0.7 0.21 0.00", "121 In2GaZn 121 1.6 1.50 1.16", "122 InGaZn2 122 1.2 1.86 1.86", "123 In2Zn2 123 0.6 1.77 1.77", "124 In3 124 0.6 1.58 1.58", "125 InGaZn2 125 0.8 2.28 2.28", "127 In3Ga 127 0.7 2.76 2.76", "128 In4 128 1.2 1.69 1.31", "129 In4 129 0.7 1.19 1.19", "130 In2Zn 130 1.2 2.10 0.80", "131 In2GaZn 131 1.4 0.82 0.82", "132 InZn2 132 1.3 1.64 1.64", "133 InZn3 133 1.0 1.91 1.78", "134 In2Zn2 134 0.8 0.44 0.40", "135 In3Zn 135 0.7 1.90 1.85", "136 In2Ga 136 1.0 0.38 0.38", "137 In3 113 1.9 1.91 2.23", "138 InGa3 120 2.5 0.21 none", "139 InGa2 139 0.9 1.88 1.82", "140 In2GaZn 140 1.3 0.95 0.88", "141 In2Zn2 141 0.8 1.09 0.18", "142 InGa2 142 1.4 2.70 2.70", "143 In3Ga 143 0.9 1.87 0.96", "144 In3Zn 144 1.1 2.21 2.21", "145 In3 145 0.7 1.07 0.73", "146 In3Ga 86 2.3 0.88 1.41", "147 InGaZn 147 0.9 2.34 2.14", "148 In2Zn2 148 0.6 0.72 0.40", "149 In3Zn 149 1.1 0.57 0.57", "150 In3Ga 120 1.6 0.00 none", "151 In3Zn 151 1.2 0.90 0.56", "152 In3Ga 152 0.7 1.40 1.37", "153 GaZn2 88 1.9 1.69 2.29", "154 InGaZn 91 1.9 1.71 1.79", "155 In2Zn 155 1.6 1.21 1.21", "156 Ga2Zn 101 1.6 0.82 2.48", "157 In2Zn 157 1.1 2.01 1.96", "158 InGa2Zn 158 1.1 1.21 1.21", "159 In2GaZn 159 0.8 1.99 1.99", "160 InGaZn2 131 2.5 0.88 none", "161 In2Zn 161 1.1 1.81 1.66", "162 In2Ga2 162 0.8 1.28 1.15", "163 GaZn3 163 1.0 2.69 2.40", "164 In3Zn 164 0.6 1.64 1.64", "165 InGa2Zn 165 1.0 3.22 3.22", "166 In2Zn2 149 1.7 0.57 0.66", "167 InZn2 167 1.2 1.46 1.46"], "after_a_plain_relaxation": {"mean_eV": 1.56, "standard_deviation_eV": 0.77, "mean_by_metals_eV": {"In2Zn2": "1.09 at 9 sites", "InZn2": "1.19 at 4 sites", "In2GaZn": "1.28 at 10 sites", "In3Ga": "1.38 at 5 sites", "In3Zn": "1.47 at 8 sites", "In3": "1.66 at 6 sites", "In2Zn": "1.68 at 8 sites", "In2Ga": "1.69 at 4 sites", "GaZn2": "1.71 at 3 sites", "InGaZn": "1.72 at 13 sites", "InGaZn2": "1.78 at 4 sites", "In4": "1.82 at 4 sites", "InGa2Zn": "2.09 at 3 sites", "InGa2": "2.16 at 4 sites"}}}, "O_whose_plain_relaxation_failed_or_spanned_the_cell": {"In3": 1}, "cell's_gap_eV": {"r²SCAN": 1.14, "HSE06": 2.24, "DD-PBE0": 3.1, "HISS": 3.12, "HSE06, relaxed": 2.34}, "lowest_at_charge_+2": [{"site": "O 120 (In2Ga2)", "its_metals_in_the_perfect_film_(and_how_many_O_each_has)": "Ga at 1.98 Å (5 O), Ga at 2.03 Å (5 O), In at 2.17 Å (6 O), In at 2.40 Å (7 O)", "film's_change": {"furthest_move": "Zn by 1.35 Å", "move_over_0.5_Å": "3 Zn and 3 O", "bonds_broken": "1 In–O and 2 Zn–O", "bonds_made": "3 In–O and 3 Zn–O"}, "formation_energy_eV": {"r²SCAN": 1.52, "HSE06": 1.64, "DD-PBE0": 2.39, "HISS": 2.59, "HSE06, relaxed": 1.7}, "notes": ["Here or in a minimum beside it the film itself has relaxed for good, for which 0.12 eV, from the search, was added to every method's energy."]}, {"site": "O 120 (In2Ga2)", "its_metals_in_the_perfect_film_(and_how_many_O_each_has)": "Ga at 1.98 Å (5 O), Ga at 2.03 Å (5 O), In at 2.17 Å (6 O), In at 2.40 Å (7 O)", "film's_change": {"furthest_move": "Zn by 1.30 Å", "move_over_0.5_Å": "3 Zn and 4 O", "bonds_broken": "2 In–O and 2 Zn–O", "bonds_made": "2 In–O and 3 Zn–O"}, "atoms_within_3.5_Å_xyz": "O -0.07 -0.53 1.61; Ga -0.60 1.22 1.62; Ga -1.58 0.61 -1.34; O -1.29 1.79 0.02; O -1.56 -1.19 -1.05; In 1.69 0.39 -1.68; In -1.52 -1.99 1.03; O 2.82 -0.12 0.03; O -0.28 0.90 -2.67; Zn 2.03 -2.07 0.21; O 1.58 -1.80 -1.75; O 1.08 2.05 1.86; O 1.66 2.42 -1.11; O 0.52 -3.13 0.68", "formation_energy_eV": {"r²SCAN": 1.57}, "notes": ["Here or in a minimum beside it the film itself has relaxed for good, for which 0.23 eV, from the search, was added to every method's energy."]}], "lowest_at_charge_0,_from_216_starts": [{"site": "O 88 (InZn2)", "trapped_electrons": {"of_the_highest_filled_level": "In with 3 O has 22% (and gains 0.66 e), Zn with 3 O has 21% (and gains 0.43 e)", "closest_of_those_metals": "In–Zn at 2.55 Å, against 3.16 in the perfect film"}, "film's_change": {"furthest_move": "Zn by 0.41 Å"}, "formation_energy_eV": {"r²SCAN": 2.57, "HSE06": 2.34, "DD-PBE0": 2.37, "HISS": 2.66, "HSE06, relaxed": 2.34}}, {"site": "O 130 (In2Zn)", "trapped_electrons": {"of_the_highest_filled_level": "In with 3 O has 14% (and gains 0.63 e), Zn with 3 O has 10% (and gains 0.29 e), In with 4 O has 8% (and gains 0.32 e)", "closest_of_those_metals": "In–Zn at 2.67 Å, against 3.25 in the perfect film"}, "film's_change": {"furthest_move": "In by 0.46 Å"}, "atoms_within_3.5_Å_xyz": "In -0.67 0.66 -1.23; Zn -0.80 -1.40 0.47; In 1.88 -0.04 0.28; O -0.32 -1.82 2.28; O -2.56 -0.83 1.25; O -0.70 2.11 1.96; O 2.45 -0.05 -1.72; O 2.13 2.05 0.70; Zn -2.26 1.00 1.90; O -2.64 1.43 -0.88; O -1.64 -0.58 -2.60; O 2.14 -2.29 0.24; O -0.34 -3.12 -0.41; O 0.29 1.97 -2.55", "formation_energy_eV": {"r²SCAN": 2.85, "HSE06": 2.71, "DD-PBE0": 2.76, "HISS": 3.2, "HSE06, relaxed": 2.7}}], "level_(+2/0)_from_the_conduction_edge_eV": {"r²SCAN": 0.52, "HSE06": 0.35, "DD-PBE0": -0.01, "HISS": 0.03, "HSE06, relaxed": 0.32}, "methods_agree_on_its_sign": false, "notes": ["The defect was undone at 54 minima of charge +2, and gains of up to 0.93 eV were added back at 116 of all 522."], "run_times": ["rough r²SCAN relaxations of a search, in our DFT code, 113 runs (167 atoms): 195 to 2,277 s each on 4 vCPUs (AMD EPYC, Intel Xeon).", "relaxations with a learned potential, and not DFT, 2 runs (167 atoms): 89 to 93 s each on one shared H100.", "anneals by molecular dynamics, and relaxations with a learned potential, and not DFT, 2 runs (167 atoms): 202 to 235 s each on one shared H100.", "r²SCAN single points at the search's sites, with the search for lower states, in our DFT code, 7 runs (167 atoms): 546 to 4,383 s each on 8 vCPUs (AMD EPYC, Intel Xeon).", "r²SCAN relaxation and single point, in our DFT code, 10 runs (167 to 168 atoms): 191 to 325 s each on 8 vCPUs (AMD EPYC).", "single points in HSE06, DD-PBE0, HISS, with the search for lower states, in our DFT code, 4 runs (167 atoms): 43 to 50 s each on one H100.", "HSE06 relaxation and single point, in our DFT code, 4 runs (167 atoms): 24 to 28 s each on one H100.", "single points in HSE06, DD-PBE0, HISS, with the search for lower states, in our DFT code (168 atoms): 39 s on one H200.", "HSE06 relaxation and single point, in our DFT code (168 atoms): 22 s on one H200.", "rough r²SCAN relaxations of a search, in our DFT code (168 atoms): 65 s on 8 vCPUs (AMD EPYC).", "single points in r²SCAN, HSE06, DD-PBE0, HISS, with the search for lower states, in our DFT code (168 atoms): 120 s on one H200.", "single points in HSE06, with the search for lower states, in our DFT code (168 atoms): 36 s on one H200.", "single points in HSE06, DD-PBE0, HISS, with the search for lower states, in our DFT code, 14 runs (167 atoms): 651 to 2,764 s each on 16 vCPUs (AMD EPYC, Intel Xeon).", "the whole cell's rough r²SCAN force constants, by finite differences, in our DFT code, 13 runs (167 atoms): 6,414 to 15,193 s each on 4 vCPUs (AMD EPYC, Intel Xeon).", "HSE06 relaxation and single point, in our DFT code, 5 runs (167 atoms): 375 to 1,083 s each on 16 vCPUs (AMD EPYC, Intel Xeon).", "r²SCAN saddle search and single point, in our DFT code, 9 runs (167 atoms): 219 to 470 s each on 8 vCPUs (AMD EPYC, Intel Xeon).", "HSE06 saddle search and single point, in our DFT code, 7 runs (167 atoms): 677 to 2,605 s each on 16 vCPUs (AMD EPYC, Intel Xeon).", "the whole cell's rough r²SCAN force constants, by finite differences, in our DFT code, 3 runs (167 atoms): 135 to 158 s each on one H100.", "HSE06 saddle search and single point, in our DFT code (167 atoms): 35 s on one H100.", "the molecule O₂ in each method, in our DFT code (2 atoms): 291 s on 8 vCPUs (AMD EPYC)."]}